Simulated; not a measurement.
{"formula": "Ca3BiP", "space_group": "P4/mbm", "property": "effective masses", "method": {"name": "r²SCAN+rVV10 without spin–orbit coupling or phonons, as the bare bands' conductivity masses, averaged over each edge's carriers at 300 K", "program": "The DFT code and BoltzTraP2 26.3.1"}, "notes": ["A carrier's mass is the harmonic mean over directions.", "The distance to the next band is the least at one k-point, among the states within 0.1 eV of the edge.", "Spin–orbit coupling on its heavy atoms can change the masses markedly.", "Spin–orbit coupling splits a degenerate valence top, and can make the holes' density-of-states mass lighter.", "The remaining notes are on the crystal's structure and ground state.", "The ground state's two gaps alone don't show whether spin–orbit coupling has inverted the bands.", "Without spin–orbit coupling, the gap in r²SCAN+rVV10 of a compound of Pb, Bi or Po can be far wider than the real one, as it is in PbTe and Bi₂Te₃.", "With spin–orbit coupling a gap in r²SCAN+rVV10 is usually too narrow, unless the bands are inverted, so it needn't be nearer the real one than the gap without."], "caution": "Some of these results are doubtful; see the notes after them.", "values": {"electron_mass_mₑ": 0.25, "electron_masses_by_direction_mₑ": {"in the ab plane": 0.38, "along c": 0.14}, "electron_density_of_states_mass_mₑ": 0.23, "effective_density_of_conduction_states_at_300_K_per_cm3": 2.8e+18, "conduction_bottom_at": "Γ", "distance_to_the_next_conduction_band_eV": 0.24, "hole_mass_mₑ": 0.28, "hole_masses_by_direction_mₑ": {"in the ab plane": 0.25, "along c": 0.41}, "hole_density_of_states_mass_mₑ": 0.44, "effective_density_of_valence_states_at_300_K_per_cm3": 7.4e+18, "valence_top_at": "Γ", "distance_to_the_next_valence_band_eV": 0.0}, "structure": {"cell": {"a": 7.518, "c": 5.466}, "sites": [["Ca", "2a", 0, 0, 0], ["Ca", "4h", 0.1793, 0.6793, 0.5], ["Bi", "2d", 0, 0.5, 0], ["P", "2b", 0, 0, 0.5]], "relaxed_in": "r²SCAN+rVV10", "starting_structure": "a calculated one from the Alexandria database"}, "ground_state": {"method": "r²SCAN+rVV10", "program": "dft", "energy_above_hull_meV_per_atom": 25, "magnetic_order": "none"}, "notes_on_the_results": {"notes": ["Two bands meet at the valence top, to within 5 meV.", "Spin–orbit coupling may invert these bands, which would make these masses false.", "The remaining notes are on the crystal's structure and ground state.", "The crystal lies 25 meV per atom above another structure of this formula, one from OQMD in space group Pnma."], "on_the_method": {"known_error": "Spin–orbit coupling takes much of this crystal's gap, so these masses can be far off, which our tests don't cover."}}, "run_times": {"this_property": ["r²SCAN+rVV10 single point with band energies (10 atoms, 72 k-points, bands at 27 k-points): 13 s on 4 vCPUs (AMD EPYC).", "r²SCAN+rVV10 single point with band energies, 5 runs (10 atoms, 72 k-points): from 7 s (bands at 61 k-points) to 15 s (bands at 320 k-points) on 16 vCPUs, summing to 50 s.", "BoltzTraP2, band interpolation and Boltzmann transport (10 atoms, 5 bands, 190 irreducible k-points): 4 s on 4 vCPUs (AMD EPYC).", "Together these used 14 vCPU-minutes."]}}